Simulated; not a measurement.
{"formula": "Rb3LaPu2S6", "space_group": "C2/m", "property": "orbital make-up of the electronic states", "method": {"name": "r²SCAN+rVV10, with Löwdin's projections of the states", "program": "our DFT code", "known_error": "In our tests on 61 crystals, our DFT code and VASP agreed within 0.05 eV on a centre and 1 point on a share nine times in ten, but another choice of orbitals often changes a share by 10 to 60% of itself, and typically moves a centre by 0.1 eV, or by 0.3 for an early metal's d and 0.7 for a metal's p."}, "notes": ["Our DFT code projects the states on free atoms' orbitals, made orthogonal by Löwdin's method, and our own script averages over energy, so counts and shares are approximate.", "A shell's centre is the mean energy of the middle 80% of its filled states, over all its element's atoms, and its marks are the means around their 10% and 90% points. Its count includes its share of the bonds, so a formally empty shell has one too.", "Energies are from the valence-band top, and states are counted down to −12 eV, or −17 for Rb 4p, La 5d, Pu 6d and S 3p. A shell may have gaps between its marks, so its centre is a mean and needn't be a level. Weight in a distant band can pull a mark far out, and the centre too.", "In reality the 5f states of Pu are much changed by spin–orbit coupling and by correlation, which are left out, so their figures are only a rough guide.", "The shares of the highest filled and the lowest empty state are means over any states that are degenerate with them. Those within 0.3 eV can differ, since a flatter band nearby can outweigh that state.", "The rest of the states lies in shells that aren't named, such as most elements' outer s, or in no orbital, as between the atoms. Most metals' empty p shells aren't projected on, so their neighbours' counts and shares take in part of that weight.", "The d shells of La and Pu are wide enough to take in part of the neighbours' states, so their weight in the filled states can be too high.", "The f shell of La is empty in the free atom, so its count is mixed in from other states, and its weight in the filled states depends much on the projection.", "These states are calculated without spin–orbit coupling, which would split Rb 4p.", "The remaining notes are on the crystal's structure and ground state.", "A partly filled 5f shell has several states in r²SCAN, and a calculation can end in one that is up to 0.1 eV per atom above the lowest, with another gap and another ranking of the magnetic orders.", "r²SCAN puts the filled 5f levels of plutonium too high and the empty ones too low, so the real gap may be much wider than r²SCAN's.", "r²SCAN+rVV10 can choose the wrong magnetic order, or give one to a crystal that really has none."], "caution": "The crystal's structure or ground state is in some doubt; see the notes after the results.", "values": {"filled_shells": {"Rb 4p": {"electrons_per_atom": 6.0, "centre_eV": -11.44, "lower_mark_eV": -12.0, "upper_mark_eV": -11.2}, "La 5d": {"electrons_per_atom": 1.7, "centre_eV": null, "lower_mark_eV": null, "upper_mark_eV": -2.1}, "La 4f": {"electrons_per_atom": 0.2, "centre_eV": -2.19, "lower_mark_eV": -3.3, "upper_mark_eV": -1.1}, "Pu 6d": {"electrons_per_atom": 2.0, "centre_eV": null, "lower_mark_eV": null, "upper_mark_eV": -2.4}, "Pu 5f": {"electrons_per_atom": 5.3, "centre_eV": -0.68, "lower_mark_eV": -2.1, "upper_mark_eV": -0.1}, "S 3p": {"electrons_per_atom": 4.8, "centre_eV": -2.68, "lower_mark_eV": -3.7, "upper_mark_eV": -1.9}}, "shares_within_0.3_eV_of_the_valence_band_top_percent": {"Pu 5f": 92, "S 3p": 6, "La 5d": 1, "Pu 6d": 1, "the rest": 1}, "shares_within_0.3_eV_of_the_conduction_band_bottom_percent": {"Pu 5f": 90, "S 3p": 4, "Pu 6d": 2, "La 5d": 2, "the rest": 2}, "shares_of_the_highest_filled_state_percent": {"Pu 5f": 65, "S 3p": 31, "La 4f": 2, "Pu 6d": 1, "the rest": 1}, "shares_of_the_lowest_empty_state_percent": {"Pu 5f": 95, "La 5d": 3, "Pu 6d": 1, "the rest": 1}, "other_spins_edge_below_the_valence_band_top_eV": 1.7, "other_spins_edge_above_the_conduction_band_bottom_eV": 0.77, "top_and_bottom_have_opposite_spins": false}, "structure": {"cell": {"a": 7.315, "b": 12.583, "c": 7.96, "beta": 107.81}, "sites": [["Rb", "2a", 0, 0, 0], ["Rb", "4g", 0, 0.3348, 0], ["La", "2d", 0, 0.5, 0.5], ["Pu", "4h", 0, 0.1669, 0.5], ["S", "4i", 0.2251, 0, 0.6965], ["S", "8j", 0.236, 0.3295, 0.6975]], "relaxed_in": "r²SCAN+rVV10", "starting_structure": "a calculated one from the Alexandria database"}, "ground_state": {"method": "r²SCAN+rVV10", "program": "our DFT code", "energy_above_hull_meV_per_atom": 1, "magnetic_order": "ferromagnetic", "kind_of_order_is_decided_in_this_method": false}, "notes_on_the_results": {"notes": ["Part of La 5d lies far down, among the s bands, which pull its lower mark down to −12.2 eV, and can pull its centre too, which comes out at −3.91 eV, so neither is given as a value.", "Part of Pu 6d lies far down, among the s bands, which pull its lower mark down to −12.6 eV, and can pull its centre too, which comes out at −4.90 eV, so neither is given as a value.", "The highest energy at which Rb 4p holds most of the states is −10.91 eV, and the next band begins 6.60 eV above that.", "The remaining notes are on the crystal's structure and ground state.", "The ground state's moments on plutonium are the spins alone, without the orbital moments that spin–orbit coupling brings. The real moments on plutonium, and their order, may be quite different, or they may vanish.", "The magnetic order is undecided, since the lowest states are too close to rank with confidence.", "The gap depends on the order: in r²SCAN+rVV10 and on the same k-points, another state, with opposed spins and no net moment, has a gap that is 0.19 eV wider."]}, "run_times": {"this_property": ["Our DFT code, r²SCAN+rVV10 single point with density of states (12 atoms, 100 k-points, 648-point k-mesh for the density of states, spin-polarised): 2.1 min on 16 vCPUs (Intel Xeon)."]}}